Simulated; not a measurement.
{"formula": "PdSO4", "space_group": "C2/c", "property": "doping limits", "method": {"name": "r²SCAN supercells of the charged native defects, at one k-point, corrected for their size, and set against HSE06's band edges", "program": "VASP 6.6.1, with our DFT code for the band edges and the permittivity, and pydefect 0.10.1 for the correction", "known_error": "Where two crystals' limits differed by 0.75 eV or more, the one with the lower value had reached the higher measured carrier density in 26 of 26 p-type pairs, mostly against three oxides, and 36 of 47 n-type ones, and in wide gaps the limits can be too hopeful by 0.7 eV or more."}, "notes": ["The limits are from vacancies of Pd, S and O; the vacancy of a whole SO₄ ion; interstitial Pd, S and O; the antisites O on Pd, O on S, Pd on O, S on O and S on Pd. Net charges are in brackets, with any spin. With its electrons paired, each is taken at its usual charges, or, if it has none, at growing charges of both signs, up to one that is too great for it, and beyond 4 only as far as its ions' full charges lead. Unpaired electrons are tried where one of those states has a level for them. A listed state needn't be the defect's stable one anywhere in the gap, and at a high charge may include carriers that the host traps beside it. No molecular ion was calculated as an interstitial. The supercell has 48 atoms, and its images lie 9.6 Å apart. There, at one mean-value k-point, away from Γ, VASP relaxed 80 defect structures with PBEsol, and then, with r²SCAN, each defect's best at each charge that it held. A relaxation stops, often at its first step in the second functional, once it is predicted to gain under 4 meV more in the first or 8 meV in the second, and that gain is counted. One that runs out of steps may have up to 50 meV left. The size correction (after Kumagai and Oba) uses a static permittivity of 5.1 to 6.4 by axis.", "A limit is the Fermi level at which the first of these native defects costs nothing, and says nothing of whether a dopant dissolves or is shallow.", "The remaining notes are on the crystal's structure and ground state.", "In our tests on compounds of Rh, Ir, Pd, Pt or Au with oxygen or a halogen, the gap in r²SCAN was typically 30 to 50% narrower than HSE06's, which may itself be too wide."], "caution": "Some of these results are doubtful; see the notes after them.", "structure": {"cell": {"a": 7.471, "b": 6.02, "c": 7.691, "beta": 99.67}, "sites": [["Pd", "4c", 0.25, 0.25, 0], ["S", "4e", 0, 0.0779, 0.25], ["O", "8f", 0.0135, 0.2173, 0.0932], ["O", "8f", 0.1682, 0.0577, 0.7856]], "relaxed_in": "r²SCAN", "starting_structure": "a calculated one from the Materials Project"}, "values": {"host_band_gap_eV": 3.15, "p_type_limit_above_valence_band_eV": -0.35, "n_type_limit_below_conduction_band_eV": 0.33, "growth_for_these_limits": "the best for each doping", "are_only_lower_bounds": true}, "ground_state": {"method": "r²SCAN", "program": "our DFT code", "energy_above_hull_meV_per_atom": 9, "magnetic_order": "none"}, "notes_on_the_results": {"notes": ["Aligned by the mean electrostatic potential, HSE06's valence-band top lies 1.03 eV below r²SCAN's, and its conduction-band bottom 0.70 eV above r²SCAN's, whose gap is 1.43 eV with the supercell's settings. In compounds of Pd, HSE06's gap may err either way, and the limits with it, which we haven't checked. The chemical potentials are bounded by the crystal's competing phases, calculated in our DFT code with r²SCAN at 0 K, and by O₂ at 1000 K and 1 bar, with free energies from CODATA and the NIST-JANAF tables. Any lower form of its own formula is ignored.", "p-type limit: −0.35 eV, counted from the valence-band top into the gap, and so inside the band. Only with the Fermi level there would interstitial Pd (2+) cost nothing. In a gap this wide, the error in that edge leaves it open whether p-type doping is hindered. This is in the growth that favours p-type doping most, with chemical potentials, counted from the elements at 0 K, of −0.59 eV for Pd, −1.37 eV for S and −1.10 eV for O, in equilibrium with O₂ gas at 1000 K and 1 bar and solid PdS₂O₇ from the Materials Project.", "In that growth, with the Fermi level at the valence-band top, the formation energies, in the order in which the donors would pin it, are 0.70 eV for interstitial Pd (2+), 1.76 eV for Pd on O (2+), 0.98 eV for interstitial Pd (+, spin 1/2), 2.54 eV for interstitial S (2+), 1.74 eV for Pd on O (+, spin 1/2), 5.81 eV for the SO₄ vacancy (2+), 2.95 eV for interstitial S (+, spin 1/2) and 5.40 eV for the SO₄ vacancy (+, spin 1/2). Where a defect costs more at a greater charge, by these energies it never takes that charge with the Fermi level in the gap. Interstitial Pd (2+) has 2 O at 2.00 Å.", "n-type limit: 0.33 eV, counted from the conduction-band bottom into the gap. With the Fermi level there, the Pd vacancy (2−) costs nothing. This is in the growth that favours n-type doping most, with chemical potentials, counted from the elements at 0 K, of 0.00 eV for Pd, −1.09 eV for S and −1.32 eV for O, in equilibrium with elemental Pd and solid Pd₄S from the Materials Project.", "In that growth, with the Fermi level at the conduction-band bottom, the formation energies, in the order in which the acceptors would pin it, are −0.66 eV for the Pd vacancy (2−), 1.07 eV for Pd on O (−, spin 1/2), 1.07 eV for S on O (−, spin 1/2), 3.42 eV for O on Pd (2−, spin 1), 5.74 eV for the S vacancy (2−, spin 1), 6.97 eV for O on S (2−), 3.57 eV for O on Pd (−, spin 1/2), 6.09 eV for the S vacancy (−, spin 3/2) and 7.41 eV for O on S (−, spin 1/2). For interstitial O (2−), a lower form of O on Pd (2−, spin 1) and O on Pd (4−) there is only a rough estimate from PBEsol, by which each would pin the Fermi level later. Around the Pd vacancy (2−), its 4 nearest O (at first 2.02 Å away) move about 0.15 Å outwards.", "The O vacancy (2+), the O vacancy (+), interstitial S (6+), interstitial S (4+), interstitial S (5+), interstitial S (3+), O on Pd (2+), O on Pd (+), O on S (2+), O on S (+), Pd on O (4+), Pd on O (3+), S on O (2+), S on O (+), S on Pd (4+), S on Pd (2+), S on Pd (3+) and S on Pd (+) are left out, since each doesn't hold that charge here, and takes electrons from the valence band or from distant atoms. The S vacancy (6−), the S vacancy (4−), the S vacancy (3−), the S vacancy (5−), O on S (4−), O on S (3−), Pd on O (2−) and S on O (2−) are left out, since each doesn't hold that charge here, and gives electrons to the conduction band or to distant atoms. Whether a defect holds a charge was tested only in PBEsol or r²SCAN, so a state that is left out might be held with the Fermi level between r²SCAN's band edge and HSE06's. Both limits lie beyond r²SCAN's own band edges, so such a state could pin the Fermi level sooner. A hole or an electron in a wide orbital that is made of a band's own states is taken to move with that band's edge from r²SCAN to HSE06. The formation energies above include that change, which is 2.05 eV for the SO₄ vacancy (2+) and 1.03 eV for the SO₄ vacancy (+, spin 1/2).", "A self-trapped electron in the perfect crystal, which isn't counted here, costs nothing with the Fermi level 0.50 eV below the conduction-band bottom, so by this method it pins the Fermi level there first.", "The remaining notes are on the crystal's structure and ground state.", "The crystal lies 9 meV per atom above another structure of this formula, one from OQMD in space group P4_2/m."]}, "run_times": {"this_property": ["Our DFT code, r²SCAN single point (12 atoms, 63 k-points): 6 s on 4 vCPUs (Intel Xeon Platinum 8488C).", "Our DFT code, HSE06 single point (12 atoms, 108 k-points): 41 s on 16 vCPUs (Intel Xeon).", "Our DFT code, r²SCAN single point with band energies (12 atoms, 108 k-points, bands at 4 k-points): 6 s on 4 vCPUs (AMD EPYC 9R45).", "Our DFT code, r²SCAN DFPT Γ-point phonons, permittivity and Born charges with their ground state (12 atoms, 147 k-points, further k-points of its own for the field's response): 6.8 min on 4 vCPUs (AMD EPYC 7R43).", "pydefect, finite-size charge corrections, 101 runs: 2 to 3 s each on 4 vCPUs, summing to 3.4 min.", "Its runs, timed or not, include those on the perfect crystal, and any on an element, but not those behind its hull of competing phases."]}}